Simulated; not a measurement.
{"formula": "V0.375Sn0.625O2", "space_group": "P4_2/mnm", "property": "random alloy", "of": {"alloy": "V1-xSnxO2", "x": 0.625}, "method": {"name": "r²SCAN+U (U = 1 eV on V) on a special quasirandom cell of 48 atoms, at 0 K and without the entropy of mixing; the gap is HSE06's without spin–orbit coupling, from that cell's highest filled level to its lowest empty one", "program": "The DFT code, and icet 4.0 for the arrangement", "known_error": "In our tests on seven magnetic oxides of Ti or V, HSE06's gap was 0.9 to 2.2 eV wider than the measured one."}, "notes": ["The gap is that of one small arrangement, whose outermost levels may lie on a few atoms, so it can differ in a larger cell.", "HSE06 can hold up the moments of an open d shell, and open a false gap in a compound that is really a metal, or make a real gap far too wide.", "r²SCAN+U can choose the wrong magnetic order for an end member, or give one to a crystal that really has none.", "In so small a cell the nearest of the shared sites are filled in an ordered way, and not at random.", "The distances are means over each shared site's 6 nearest atoms.", "The formation energy is relative to grey Sn, V's fitted energy and O₂'s fitted energy.", "Our list of phases has no other structure of this formula, so none was compared."], "caution": "Some of these results are doubtful; see the notes after them.", "values": {"band_gap_eV": 2.74, "mixing_energy_meV_per_atom": 32.0, "interaction_parameter_eV_per_shared_site": 0.41, "formation_energy_eV_per_atom": -2.119, "net_spin_moment_μB_per_atom": 0.12, "mean_sizes_of_spin_moments_in_atomic_spheres_μB": {"V": 0.84}, "density_g_per_cm3": 6.17, "volume_Å3_per_atom": 11.25, "volume_above_vegards_law_percent": 0.3, "mean_nearest_neighbour_distances_Å": {"V–O": 1.96, "Sn–O": 2.05}}, "structure": {"cell": {"a": 4.64, "c": 3.134}, "sites": [[{"V": 0.375, "Sn": 0.625}, "2a", 0, 0, 0], ["O", "4f", 0.3038, 0.3038, 0]], "relaxed_in": "r²SCAN+U", "starting_structure": "one between the relaxed VO2 and SnO2, both begun in the structure of VO2, which is a calculated one from the Materials Project"}, "ground_state": {"method": "r²SCAN+U", "program": "dft", "energy_above_hull_meV_per_atom": 32}, "notes_on_the_results": {"notes": ["The cell's spins were started in the ferromagnetic order that was found for VO2, with its ions' orbitals filled as in the end members. No other start was tried, so a lower state may exist, and a real alloy's spins may be disordered. The mixing energy is taken from each end member's own lowest state, which for SnO2 has no moments.", "A U can give moments to a compound with one d electron that really has none, as it does the metal SrVO₃, and VO₂, whose ions really pair. An end member here has similarly small moments, so the alloy's values may share that doubt.", "The structure is the supercell's average, in VO2's symmetry, and the atoms lie up to 0.12 Å from its sites. A learned potential took the relaxation's first steps, and DFT finished it."]}, "run_times": {"this_property": ["r²SCAN+U single point, 25 runs: from 2 s (6 atoms, 300 k-points, light settings) to 67 s (24 atoms, 100 k-points, spin-polarised, light settings) on 4 vCPUs, summing to 8.5 min.", "r²SCAN+U single point, 8 runs (spin-polarised): from 7 s (24 atoms, 80 k-points, light settings) to 3.4 min (48 atoms, 72 k-points) on 16 vCPUs (AMD EPYC), summing to 5.2 min.", "r²SCAN+U search for the lowest filling of the orbitals, 2 runs (spin-polarised, light settings): 24 s (24 atoms, 18 k-points) and 33 s (6 atoms, 54 k-points) on 4 vCPUs (AMD EPYC).", "r²SCAN+U relaxation, 3 runs (6 atoms): from 16 s (648 k-points, 6 steps) to 26 s (300 k-points, spin-polarised, 7 steps) on 4 vCPUs (AMD EPYC), summing to 60 s.", "r²SCAN+U relaxation, 4 runs (spin-polarised): from 27 s (12 atoms, 160 k-points, 6 steps) to 15 min (48 atoms, 50 k-points, 7 steps) on 16 vCPUs (AMD EPYC), summing to 20 min.", "r²SCAN+U single point with band energies, 4 runs (spin-polarised): from 15 s (12 atoms, 330 k-points, bands at 197 k-points) to 12 min (48 atoms, 72 k-points, bands at 83 k-points) on 16 vCPUs (AMD EPYC), summing to 20 min.", "r²SCAN+U single point with band energies (12 atoms, 330 k-points, bands at 7 k-points, spin-polarised): 56 s on 4 vCPUs (AMD EPYC).", "The learned potential PET-MAD, first guess at the structure, which DFT may not use (24 atoms): 10 s on 4 vCPUs (Intel Xeon).", "r²SCAN single point, 4 runs: from 5 s (6 atoms, 504 k-points) to 71 s (24 atoms, 40 k-points, spin-polarised) on 4 vCPUs (AMD EPYC), summing to 2.9 min.", "r²SCAN relaxation, 2 runs (24 atoms, 36 k-points): 11 s (4 steps) and 22 s (7 steps) on 16 vCPUs (AMD EPYC).", "r²SCAN relaxation, 2 runs (24 atoms): 20 s (20 k-points, 2 steps) and 1.8 min (36 k-points, 9 steps) on 4 vCPUs (AMD EPYC).", "r²SCAN single point with band energies, 2 runs (6 atoms, 504 k-points): 5 s (bands at 3 k-points) and 8 s (bands at 93 k-points) on 4 vCPUs (AMD EPYC).", "The learned potential PET-OMat, relaxations of the shaken end members, with the choice of their supercell (48 atoms): 15 s on 4 vCPUs (Intel Xeon).", "icet and the learned potential PET-OMat, search for a special quasirandom structure, and its relaxation to start DFT from (48 atoms): 30 s on 4 vCPUs (AMD EPYC).", "HSE06 single point with band energies (48 atoms, 16 k-points, bands at 3 k-points, spin-polarised): 14 min on 32 vCPUs (AMD EPYC).", "Together these used 21 vCPU-hours.", "Its runs, timed or not, include those on its pure end members."]}}